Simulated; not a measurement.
{"material": "amorphous Hf₀.₇Nb₀.₃O₁.₅₆N₀.₃₉ on SiGe₃", "family": "amorphous insulators on silicon, germanium and other cubic channels", "design": {"channel": "SiGe3", "host": "Hf", "guest": "Nb", "share": 0.3, "nitrogen": 0.2}, "what": "one periodic stack of amorphous Hf₀.₇Nb₀.₃O₁.₅₆N₀.₃₉ and SiGe₃(001), with two interfaces", "formula": "Hf28Nb12Ge64N18O75Si24", "method": "A stack is periodic, with two abrupt interfaces on SiGe₃(001), and has no native oxide, interlayer, hydrogen or fixed charge. The insulator has just enough extra anions to take the electrons of the faces' cut bonds. The channel is an unstrained, ordered cell of eight atoms, and not a random alloy. The insulator was melted and quenched between the faces by the learned potential PET-MAD, with every mass set to 25 u, under restraints that keep the channel whole, its back bonds free of anions, the anions apart and the film unpolarised. Then r²SCAN relaxed it for up to about eight steps at one k-point, with the channel's inner planes held, and lined up the two sides by the potentials at their atoms. The insulator's edges are medians over 6 cells of the glass alone, which PET-MAD quenched and r²SCAN relaxed. They are from PBE0 with 1/ε∞ of exact exchange, in one snapshot of PET-MAD's zero-point and 300 K vibrations. The channel's edges are HSE06's at r²SCAN's lattice, with the valence edge raised as spin–orbit coupling raises r²SCAN's. The code is our DFT code, but for the channel's lattice and spin–orbit shift and the glass's ε∞, which are VASP's.", "check_against_measurements": {"summary": "This method failed its check, against internal photoemission from one group on 12 channels and photoemission from seven groups on silicon. Between channels, a change in the insulator's conduction edge over the channel's valence edge was 0.68 eV off (root mean square), where 0.5 was allowed and predicting no change gives 0.70. A change of insulator was 0.69 eV off for electrons, against 0.64, and 0.87 for holes, against 0.92. Without silica, both were about twice as far off as predicting no change. Against internal photoemission, the conduction edges of insulators other than silica lay 0.5 eV too low on silicon, on average, and 0.5 eV too high on germanium. Barriers for holes were 0.7 eV too high on average, and Al₂O₃'s and HfO₂'s on silicon 0.9 to 2.3 eV too high. Nine of the alloy channels weren't compared, SiGe among them. The channel's gap, which the barrier for electrons subtracts, is unchecked, as are the density, the permittivity and the bonds.", "properties": {}}, "caveats": ["The potential feels no long-range field, and it sets where the ions near the interface end up, and so the interface's dipole. Melting eight pairs again in r²SCAN moved their mean barriers by up to 0.7 eV, and the standard errors leave that out.", "A stack has a gap if r²SCAN gives it over 0.3 eV at its one k-point. The others are averaged in, and the mean is unsound if they are the majority.", "By our own rule, a cell is partly crystallised if its cations' strongest Bragg peak is over half a perfect crystal's. Glassy ones have 0.15 to 0.4 of it, and some lie between.", "The hybrid's gaps of these glasses can miss those of real films by about 2 eV either way. Silica's is 9.9 eV against a measured 8.9 (Afanas'ev and Stesmans, 2000)."], "this_stack": {"electron_barrier_ev": 0.991, "hole_barrier_ev": 2.304, "r2scan_gap_at_one_k_point_ev": 0.81}, "mean_of_all_stacks": {"electron_barrier_ev": 0.993, "hole_barrier_ev": 2.296, "percent_with_a_gap": 100.0}, "partly_crystallised": false, "strongest_bragg_peak_of_the_cations": 0.343, "mean_atom_of_the_channel_faces": {"bonds_to_insulator_anions": 2.062, "bonds_to_insulator_cations": 0.0, "bonds_along_the_face": 0.0, "share_with_under_four_bonds": 0.062}, "largest_force_left_ev_angstrom": 1.092, "quench_ps": 13.8, "structure_from_learned_potential": {"lattice_angstrom": [[11.229, 0.0, 0.0], [0.0, 11.229, 0.0], [0.0, 0.0, 30.416]], "sites_fractional": [["Ge", 0.993, 0.9774, 0.4592], ["Ge", 0.2685, 0.2824, 0.465], ["Ge", 0.9767, 0.4828, 0.464], ["Ge", 0.2773, 0.7513, 0.4531], ["Ge", 0.4799, 0.9802, 0.4565], ["Ge", 0.7444, 0.272, 0.4757], ["Ge", 0.4778, 0.4844, 0.4557], ["Ge", 0.7787, 0.7609, 0.4554], ["Ge", 0.3649, 0.1287, 0.4152], ["Ge", 0.3731, 0.6125, 0.4052], ["Ge", 0.8716, 0.1362, 0.4215], ["Ge", 0.8817, 0.6184, 0.4104], ["Si", 0.1198, 0.3736, 0.4164], ["Si", 0.1322, 0.8736, 0.4127], ["Si", 0.6288, 0.3695, 0.4159], ["Si", 0.6319, 0.8768, 0.4147], ["Si", 0.2492, 0.0011, 0.3688], ["Si", 0.2379, 0.4919, 0.3676], ["Si", 0.754, 0.0052, 0.3717], ["Si", 0.7461, 0.4962, 0.3695], ["Ge", 0.0005, 0.247, 0.3707], ["Ge", 0.0062, 0.7508, 0.3681], ["Ge", 0.501, 0.2489, 0.3703], ["Ge", 0.5056, 0.7522, 0.3687], ["Ge", 0.1264, 0.1236, 0.323], ["Ge", 0.3736, 0.3764, 0.323], ["Ge", 0.1264, 0.6236, 0.323], ["Ge", 0.3736, 0.8764, 0.323], ["Ge", 0.6264, 0.1236, 0.323], ["Ge", 0.8736, 0.3764, 0.323], ["Ge", 0.6264, 0.6236, 0.323], ["Ge", 0.8736, 0.8764, 0.323], ["Ge", 0.0014, 0.9986, 0.2759], ["Ge", 0.2486, 0.2514, 0.2759], ["Ge", 0.0014, 0.4986, 0.2759], ["Ge", 0.2486, 0.7514, 0.2759], ["Ge", 0.5014, 0.9986, 0.2759], ["Ge", 0.7486, 0.2514, 0.2759], ["Ge", 0.5014, 0.4986, 0.2759], ["Ge", 0.7486, 0.7514, 0.2759], ["Ge", 0.3736, 0.1236, 0.2297], ["Ge", 0.3736, 0.6236, 0.2297], ["Ge", 0.8736, 0.1236, 0.2297], ["Ge", 0.8736, 0.6236, 0.2297], ["Si", 0.1264, 0.3764, 0.2297], ["Si", 0.1264, 0.8764, 0.2297], ["Si", 0.6264, 0.3764, 0.2297], ["Si", 0.6264, 0.8764, 0.2297], ["Si", 0.2486, 0.9986, 0.1846], ["Si", 0.2486, 0.4986, 0.1846], ["Si", 0.7486, 0.9986, 0.1846], ["Si", 0.7486, 0.4986, 0.1846], ["Ge", 0.0014, 0.2514, 0.1846], ["Ge", 0.0014, 0.7514, 0.1846], ["Ge", 0.5014, 0.2514, 0.1846], ["Ge", 0.5014, 0.7514, 0.1846], ["Ge", 0.1264, 0.1236, 0.1384], ["Ge", 0.3736, 0.3764, 0.1384], ["Ge", 0.1264, 0.6236, 0.1384], ["Ge", 0.3736, 0.8764, 0.1384], ["Ge", 0.6264, 0.1236, 0.1384], ["Ge", 0.8736, 0.3764, 0.1384], ["Ge", 0.6264, 0.6236, 0.1384], ["Ge", 0.8736, 0.8764, 0.1384], ["Ge", 0.9947, 0.004, 0.0911], ["Ge", 0.2457, 0.2534, 0.0916], ["Ge", 0.0014, 0.5036, 0.0891], ["Ge", 0.2481, 0.7568, 0.0877], ["Ge", 0.5005, 0.0018, 0.0853], ["Ge", 0.7448, 0.2549, 0.0913], ["Ge", 0.4981, 0.5079, 0.0878], ["Ge", 0.7512, 0.7492, 0.0887], ["Ge", 0.3564, 0.1308, 0.0405], ["Ge", 0.3656, 0.6309, 0.0364], ["Ge", 0.8441, 0.1052, 0.0459], ["Ge", 0.865, 0.6123, 0.0392], ["Si", 0.1291, 0.3786, 0.0435], ["Si", 0.1271, 0.8927, 0.0436], ["Si", 0.6402, 0.3948, 0.0443], ["Si", 0.6388, 0.8777, 0.0385], ["Si", 0.1963, 0.0471, 0.993], ["Si", 0.2601, 0.4792, 0.9907], ["Si", 0.7668, 0.9328, 0.9774], ["Si", 0.7861, 0.45, 0.9777], ["Ge", 0.9849, 0.2394, 0.0103], ["Ge", 0.9922, 0.7728, 0.9994], ["Ge", 0.488, 0.2808, 0.005], ["Ge", 0.5142, 0.7534, 0.9899], ["O", 0.8751, 0.5601, 0.8684], ["O", 0.2493, 0.9911, 0.9483], ["O", 0.6543, 0.5626, 0.6608], ["O", 0.0287, 0.9083, 0.6108], ["Hf", 0.2559, 0.4594, 0.6462], ["O", 0.3903, 0.2261, 0.5727], ["Hf", 0.0488, 0.8561, 0.7251], ["N", 0.2291, 0.2614, 0.6456], ["N", 0.947, 0.578, 0.678], ["O", 0.7798, 0.653, 0.7863], ["Hf", 0.5421, 0.9659, 0.6735], ["O", 0.0721, 0.9725, 0.5092], ["O", 0.8051, 0.1472, 0.5861], ["O", 0.5568, 0.8533, 0.5561], ["O", 0.9415, 0.965, 0.7645], ["N", 0.1693, 0.4527, 0.7079], ["O", 0.4036, 0.8405, 0.4725], ["O", 0.3622, 0.5439, 0.8834], ["O", 0.2091, 0.2245, 0.7421], ["Hf", 0.9898, 0.0278, 0.8267], ["O", 0.5673, 0.5353, 0.7558], ["O", 0.6506, 0.341, 0.7021], ["N", 0.0643, 0.5254, 0.5106], ["O", 0.3692, 0.5874, 0.6817], ["O", 0.2639, 0.841, 0.8768], ["Hf", 0.8864, 0.0137, 0.6305], ["O", 0.5782, 0.6489, 0.9491], ["O", 0.0155, 0.8371, 0.8301], ["Hf", 0.7083, 0.9459, 0.8836], ["N", 0.7314, 0.1624, 0.7514], ["Hf", 0.7044, 0.5283, 0.5308], ["O", 0.8005, 0.0238, 0.8334], ["Hf", 0.2508, 0.0446, 0.7576], ["O", 0.0706, 0.413, 0.8751], ["O", 0.4074, 0.0067, 0.7845], ["Hf", 0.449, 0.7124, 0.5369], ["O", 0.2055, 0.2072, 0.5086], ["O", 0.8414, 0.3443, 0.6492], ["O", 0.7562, 0.047, 0.9425], ["O", 0.0171, 0.1739, 0.6213], ["N", 0.4698, 0.1233, 0.7047], ["Hf", 0.4065, 0.2145, 0.6442], ["O", 0.7711, 0.378, 0.7966], ["O", 0.5127, 0.3429, 0.8848], ["O", 0.6143, 0.6381, 0.5709], ["O", 0.3272, 0.8506, 0.5597], ["O", 0.9045, 0.1352, 0.6906], ["Nb", 0.1778, 0.568, 0.5507], ["O", 0.7272, 0.8303, 0.9393], ["Hf", 0.1454, 0.9044, 0.5615], ["Hf", 0.1732, 0.2272, 0.5741], ["Hf", 0.7402, 0.6566, 0.9078], ["N", 0.5837, 0.3931, 0.5363], ["O", 0.6359, 0.9147, 0.7448], ["Hf", 0.7905, 0.995, 0.7286], ["O", 0.2751, 0.6742, 0.5045], ["N", 0.1295, 0.5585, 0.6153], ["Nb", 0.1003, 0.8268, 0.8876], ["N", 0.5473, 0.2272, 0.8032], ["Hf", 0.7024, 0.2378, 0.9292], ["O", 0.1633, 0.5151, 0.9517], ["O", 0.0153, 0.6954, 0.7548], ["Hf", 0.3181, 0.741, 0.7179], ["O", 0.2146, 0.8653, 0.7518], ["Hf", 0.2278, 0.5008, 0.8476], ["Hf", 0.5069, 0.4961, 0.9193], ["Nb", 0.928, 0.3682, 0.8411], ["O", 0.2374, 0.0547, 0.5775], ["O", 0.1438, 0.7597, 0.6787], ["Hf", 0.9346, 0.6751, 0.8172], ["N", 0.0368, 0.7371, 0.9399], ["Nb", 0.4285, 0.2429, 0.8482], ["O", 0.4282, 0.7447, 0.7695], ["Hf", 0.378, 0.9469, 0.9068], ["Nb", 0.8208, 0.2757, 0.7111], ["Nb", 0.8887, 0.2816, 0.5901], ["Nb", 0.4307, 0.3906, 0.5555], ["Hf", 0.8092, 0.5304, 0.6382], ["O", 0.8283, 0.4242, 0.4819], ["N", 0.8063, 0.3051, 0.8755], ["O", 0.4416, 0.3926, 0.6319], ["O", 0.5368, 0.6036, 0.4899], ["O", 0.2519, 0.5386, 0.7845], ["N", 0.6712, 0.4239, 0.9429], ["O", 0.6426, 0.1298, 0.8778], ["N", 0.3754, 0.3898, 0.4887], ["N", 0.4852, 0.0541, 0.621], ["O", 0.7951, 0.9157, 0.5866], ["O", 0.5473, 0.8998, 0.859], ["Hf", 0.7312, 0.1976, 0.8238], ["O", 0.9843, 0.4989, 0.7956], ["O", 0.3786, 0.5658, 0.5662], ["O", 0.009, 0.2858, 0.5495], ["O", 0.1273, 0.0385, 0.7042], ["O", 0.0334, 0.9807, 0.8895], ["O", 0.8662, 0.3218, 0.9724], ["O", 0.4023, 0.8602, 0.6874], ["O", 0.5516, 0.2005, 0.9615], ["O", 0.1537, 0.0591, 0.8082], ["O", 0.7206, 0.0214, 0.6679], ["O", 0.2334, 0.3998, 0.5713], ["Nb", 0.2804, 0.3793, 0.7576], ["O", 0.6194, 0.8135, 0.6446], ["Hf", 0.6756, 0.5288, 0.8047], ["O", 0.9475, 0.2126, 0.8158], ["Hf", 0.4176, 0.011, 0.5637], ["N", 0.0985, 0.6447, 0.8652], ["O", 0.8442, 0.6861, 0.6063], ["O", 0.7882, 0.7817, 0.8632], ["O", 0.9047, 0.904, 0.9874], ["O", 0.7656, 0.6815, 0.5042], ["Hf", 0.0906, 0.209, 0.6896], ["Hf", 0.0306, 0.7066, 0.6299], ["Hf", 0.5157, 0.8783, 0.7922], ["O", 0.8145, 0.4455, 0.5759], ["O", 0.6192, 0.5765, 0.8669], ["O", 0.8786, 0.8744, 0.4704], ["O", 0.8636, 0.5591, 0.9492], ["O", 0.3812, 0.1044, 0.877], ["N", 0.4197, 0.3551, 0.7251], ["N", 0.9641, 0.343, 0.7261], ["Hf", 0.5242, 0.4944, 0.6949], ["O", 0.0952, 0.1467, 0.9806], ["O", 0.4687, 0.8633, 0.9512], ["Nb", 0.6894, 0.791, 0.5928], ["O", 0.9069, 0.891, 0.6838], ["Nb", 0.0214, 0.5166, 0.7289], ["N", 0.2989, 0.3331, 0.8221], ["Nb", 0.5534, 0.2306, 0.7394], ["Nb", 0.0287, 0.572, 0.9159], ["O", 0.3867, 0.4166, 0.9699], ["O", 0.1031, 0.7297, 0.5654], ["O", 0.4952, 0.0546, 0.5065]]}, "structure_after_r2scan": {"lattice_angstrom": [[11.229, 0.0, 0.0], [0.0, 11.229, 0.0], [0.0, 0.0, 30.416]], "sites_fractional": [["Ge", 0.9891, 0.9788, 0.4609], ["Ge", 0.2637, 0.2759, 0.4628], ["Ge", 0.9786, 0.4838, 0.4662], ["Ge", 0.2713, 0.753, 0.4507], ["Ge", 0.4801, 0.9798, 0.4563], ["Ge", 0.7503, 0.2688, 0.4776], ["Ge", 0.481, 0.4849, 0.4529], ["Ge", 0.7757, 0.7666, 0.4616], ["Ge", 0.3651, 0.1256, 0.4146], ["Ge", 0.372, 0.6143, 0.4045], ["Ge", 0.871, 0.1372, 0.4218], ["Ge", 0.8785, 0.6225, 0.4153], ["Si", 0.1159, 0.3737, 0.4172], ["Si", 0.1257, 0.8768, 0.4133], ["Si", 0.6334, 0.3665, 0.4174], ["Si", 0.6336, 0.8762, 0.4163], ["Si", 0.2473, 0.0002, 0.3683], ["Si", 0.2368, 0.491, 0.3675], ["Si", 0.7545, 0.0048, 0.372], ["Si", 0.7478, 0.4972, 0.3708], ["Ge", 0.9996, 0.2463, 0.3703], ["Ge", 0.0026, 0.749, 0.3687], ["Ge", 0.5023, 0.2502, 0.3703], ["Ge", 0.507, 0.7543, 0.3685], ["Ge", 0.1264, 0.1236, 0.323], ["Ge", 0.3736, 0.3764, 0.323], ["Ge", 0.1264, 0.6236, 0.323], ["Ge", 0.3736, 0.8764, 0.323], ["Ge", 0.6264, 0.1236, 0.323], ["Ge", 0.8736, 0.3764, 0.323], ["Ge", 0.6264, 0.6236, 0.323], ["Ge", 0.8736, 0.8764, 0.323], ["Ge", 0.0014, 0.9986, 0.2759], ["Ge", 0.2486, 0.2514, 0.2759], ["Ge", 0.0014, 0.4986, 0.2759], ["Ge", 0.2486, 0.7514, 0.2759], ["Ge", 0.5014, 0.9986, 0.2759], ["Ge", 0.7486, 0.2514, 0.2759], ["Ge", 0.5014, 0.4986, 0.2759], ["Ge", 0.7486, 0.7514, 0.2759], ["Ge", 0.3736, 0.1236, 0.2297], ["Ge", 0.3736, 0.6236, 0.2297], ["Ge", 0.8736, 0.1236, 0.2297], ["Ge", 0.8736, 0.6236, 0.2297], ["Si", 0.1264, 0.3764, 0.2297], ["Si", 0.1264, 0.8764, 0.2297], ["Si", 0.6264, 0.3764, 0.2297], ["Si", 0.6264, 0.8764, 0.2297], ["Si", 0.2486, 0.9986, 0.1846], ["Si", 0.2486, 0.4986, 0.1846], ["Si", 0.7486, 0.9986, 0.1846], ["Si", 0.7486, 0.4986, 0.1846], ["Ge", 0.0014, 0.2514, 0.1846], ["Ge", 0.0014, 0.7514, 0.1846], ["Ge", 0.5014, 0.2514, 0.1846], ["Ge", 0.5014, 0.7514, 0.1846], ["Ge", 0.1264, 0.1236, 0.1384], ["Ge", 0.3736, 0.3764, 0.1384], ["Ge", 0.1264, 0.6236, 0.1384], ["Ge", 0.3736, 0.8764, 0.1384], ["Ge", 0.6264, 0.1236, 0.1384], ["Ge", 0.8736, 0.3764, 0.1384], ["Ge", 0.6264, 0.6236, 0.1384], ["Ge", 0.8736, 0.8764, 0.1384], ["Ge", 0.9902, 0.0062, 0.0917], ["Ge", 0.2478, 0.2497, 0.0948], ["Ge", 0.0036, 0.5007, 0.0919], ["Ge", 0.2468, 0.7566, 0.089], ["Ge", 0.5001, 0.9981, 0.0877], ["Ge", 0.7421, 0.2598, 0.0879], ["Ge", 0.501, 0.5089, 0.0841], ["Ge", 0.7485, 0.7476, 0.0897], ["Ge", 0.3446, 0.1121, 0.0457], ["Ge", 0.3593, 0.6317, 0.0359], ["Ge", 0.8438, 0.1093, 0.0437], ["Ge", 0.8655, 0.606, 0.0434], ["Si", 0.133, 0.3751, 0.0489], ["Si", 0.1179, 0.8851, 0.0466], ["Si", 0.6171, 0.3787, 0.0321], ["Si", 0.6325, 0.8745, 0.0406], ["Si", 0.1904, 0.0347, 0.9977], ["Si", 0.2508, 0.4753, 0.9953], ["Si", 0.7606, 0.9353, 0.9823], ["Si", 0.8106, 0.4568, 0.9855], ["Ge", 0.9956, 0.2414, 0.0153], ["Ge", 0.9829, 0.767, 0.0032], ["Ge", 0.4558, 0.2608, 0.0081], ["Ge", 0.5083, 0.7542, 0.9913], ["O", 0.8685, 0.5686, 0.872], ["O", 0.2499, 0.979, 0.9543], ["O", 0.6575, 0.5617, 0.6725], ["O", 0.0309, 0.9065, 0.614], ["Hf", 0.2569, 0.4545, 0.6493], ["O", 0.3897, 0.2254, 0.5744], ["Hf", 0.0422, 0.8524, 0.7257], ["N", 0.2272, 0.2564, 0.6489], ["N", 0.9418, 0.5624, 0.6784], ["O", 0.7853, 0.6402, 0.7902], ["Hf", 0.5426, 0.9579, 0.6701], ["O", 0.0697, 0.9802, 0.5115], ["O", 0.7982, 0.1438, 0.5909], ["O", 0.5534, 0.8392, 0.5517], ["O", 0.9297, 0.9509, 0.7692], ["N", 0.1701, 0.4478, 0.7117], ["O", 0.399, 0.8396, 0.4728], ["O", 0.3535, 0.5333, 0.8916], ["O", 0.1982, 0.2189, 0.7474], ["Hf", 0.9731, 0.0131, 0.8312], ["O", 0.5623, 0.5288, 0.7627], ["O", 0.6458, 0.3364, 0.7079], ["N", 0.0635, 0.5196, 0.5148], ["O", 0.3668, 0.5847, 0.6874], ["O", 0.2526, 0.8305, 0.8822], ["Hf", 0.8836, 0.0087, 0.6308], ["O", 0.5753, 0.6412, 0.9527], ["O", 0.9941, 0.8219, 0.8372], ["Hf", 0.6793, 0.9403, 0.8882], ["N", 0.7292, 0.1583, 0.7562], ["Hf", 0.7003, 0.5235, 0.5299], ["O", 0.7864, 0.0192, 0.8429], ["Hf", 0.2337, 0.0402, 0.7629], ["O", 0.0564, 0.402, 0.8823], ["O", 0.3976, 0.0123, 0.7843], ["Hf", 0.4331, 0.715, 0.5317], ["O", 0.2101, 0.2146, 0.5115], ["O", 0.834, 0.3444, 0.6509], ["O", 0.7378, 0.0474, 0.9468], ["O", 0.0128, 0.171, 0.6247], ["N", 0.4762, 0.1234, 0.7027], ["Hf", 0.4043, 0.2081, 0.6434], ["O", 0.7633, 0.3741, 0.8064], ["O", 0.523, 0.3322, 0.8974], ["O", 0.6384, 0.6173, 0.5809], ["O", 0.3212, 0.8518, 0.56], ["O", 0.8998, 0.1279, 0.6928], ["Nb", 0.1782, 0.568, 0.5525], ["O", 0.7268, 0.8305, 0.9434], ["Hf", 0.1412, 0.9049, 0.5623], ["Hf", 0.1689, 0.2275, 0.5755], ["Hf", 0.7284, 0.6622, 0.9093], ["N", 0.5775, 0.3934, 0.54], ["O", 0.6318, 0.9115, 0.7485], ["Hf", 0.784, 0.9896, 0.73], ["O", 0.2639, 0.677, 0.5032], ["N", 0.1372, 0.5607, 0.6181], ["Nb", 0.0885, 0.8184, 0.892], ["N", 0.5411, 0.2192, 0.8083], ["Hf", 0.6721, 0.2212, 0.9325], ["O", 0.1533, 0.5095, 0.9571], ["O", 0.0189, 0.6843, 0.7558], ["Hf", 0.3109, 0.7421, 0.7184], ["O", 0.2051, 0.8615, 0.7553], ["Hf", 0.2193, 0.484, 0.8539], ["Hf", 0.4936, 0.492, 0.9244], ["Nb", 0.9155, 0.3548, 0.8482], ["O", 0.2319, 0.0553, 0.58], ["O", 0.1399, 0.7568, 0.6814], ["Hf", 0.9456, 0.653, 0.8161], ["N", 0.0254, 0.7303, 0.9441], ["Nb", 0.431, 0.2375, 0.8553], ["O", 0.4147, 0.7456, 0.7725], ["Hf", 0.3689, 0.9413, 0.9075], ["Nb", 0.8155, 0.268, 0.7113], ["Nb", 0.8793, 0.2809, 0.5917], ["Nb", 0.4197, 0.385, 0.5475], ["Hf", 0.7959, 0.5343, 0.6371], ["O", 0.8277, 0.4308, 0.4847], ["N", 0.7943, 0.2989, 0.8861], ["O", 0.4418, 0.3859, 0.645], ["O", 0.5349, 0.5994, 0.4919], ["O", 0.2445, 0.5264, 0.7928], ["N", 0.6685, 0.4005, 0.9768], ["O", 0.6178, 0.1244, 0.8809], ["N", 0.3749, 0.3871, 0.4844], ["N", 0.4795, 0.0451, 0.6198], ["O", 0.7989, 0.9109, 0.5861], ["O", 0.5172, 0.9042, 0.86], ["Hf", 0.7209, 0.1903, 0.8273], ["O", 0.9882, 0.4802, 0.8002], ["O", 0.3759, 0.5653, 0.5632], ["O", 0.0054, 0.2846, 0.5536], ["O", 0.1171, 0.0333, 0.7083], ["O", 0.0247, 0.9716, 0.8947], ["O", 0.9115, 0.3528, 0.9805], ["O", 0.402, 0.8598, 0.6905], ["O", 0.5239, 0.1829, 0.9647], ["O", 0.1375, 0.047, 0.8143], ["O", 0.7176, 0.0168, 0.6696], ["O", 0.2358, 0.3992, 0.5765], ["Nb", 0.2734, 0.3711, 0.7633], ["O", 0.6196, 0.8132, 0.6382], ["Hf", 0.6717, 0.5256, 0.81], ["O", 0.9331, 0.2013, 0.8234], ["Hf", 0.409, 0.0139, 0.5624], ["N", 0.0963, 0.6325, 0.8704], ["O", 0.8531, 0.6867, 0.6098], ["O", 0.7286, 0.7822, 0.863], ["O", 0.8977, 0.9002, 0.9919], ["O", 0.7501, 0.6994, 0.5135], ["Hf", 0.0845, 0.2032, 0.6906], ["Hf", 0.0306, 0.7042, 0.6295], ["Hf", 0.5025, 0.8803, 0.7924], ["O", 0.8089, 0.4402, 0.5769], ["O", 0.615, 0.5515, 0.8755], ["O", 0.8759, 0.8791, 0.4775], ["O", 0.8453, 0.561, 0.9498], ["O", 0.3657, 0.1035, 0.8812], ["N", 0.4178, 0.3515, 0.7369], ["N", 0.9564, 0.335, 0.7286], ["Hf", 0.5205, 0.4887, 0.6997], ["O", 0.1013, 0.1445, 0.9854], ["O", 0.4767, 0.8647, 0.9499], ["Nb", 0.6902, 0.7857, 0.5855], ["O", 0.9018, 0.8882, 0.6861], ["Nb", 0.0173, 0.5078, 0.7286], ["N", 0.2983, 0.3223, 0.8304], ["Nb", 0.5487, 0.2235, 0.7424], ["Nb", 0.0201, 0.5651, 0.9192], ["O", 0.3728, 0.4051, 0.9746], ["O", 0.1014, 0.7288, 0.5667], ["O", 0.4913, 0.0549, 0.5065]]}, "definitions": "The barrier for holes is the channel's valence edge less the insulator's, and that for electrons is the insulator's conduction edge less the channel's. By our own rule, the glass's valence edge passes over one filled level for every 20 anions, which in oxides usually puts it 0.2 to 0.7 eV under the highest, and with nitrogen can put it further. Its conduction edge passes over up to as many empty levels that are spread over fewer than ten atoms.", "run_times": ["r²SCAN and HSE06 on the channel's crystal in our DFT code (8 atoms): 227 s on 16 vCPUs (AMD EPYC).", "melt, quench and vibrations of the glass with PET-MAD, 6 runs (100 atoms): 852 to 2,712 s each on 4 vCPUs (AMD EPYC, Intel Xeon).", "r²SCAN relaxation of the glass in our DFT code, 6 runs (100 atoms): 165 to 1,984 s each on 16 vCPUs (AMD EPYC, Intel Xeon).", "levels of the glass in our DFT code, once with HSE06 and twice with dielectric-dependent PBE0, 6 runs (100 atoms): 348 to 822 s each on 16 vCPUs (AMD EPYC, Intel Xeon).", "melt and quench of the insulator on the channel with PET-MAD, 10 runs (221 atoms): 824 to 1,153 s each on 16 vCPUs (AMD EPYC, Intel Xeon).", "r²SCAN relaxation of the stack in our DFT code, 10 runs (221 atoms): 248 to 1,446 s each on 16 vCPUs (AMD EPYC, Intel Xeon)."]}